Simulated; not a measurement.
{"material": "amorphous SiO₂/largely crystalline HfO₂ with an oxide layer of Li, at 3.6×10¹⁴ cations/cm²", "family": "thinner and thicker dipole layers between amorphous silica and largely crystalline hafnia", "design": {"dopant": "Li", "codopant": null, "share": 50, "cations": 4}, "added_cations_1e14_per_cm2": {"Li": 3.63}, "method": "Learned potentials made this structure. NEP89 quenched the two films, and PET-MAD relaxed them, and then, with every mass set to 25 u, melted the middle of the stack at 5000 K, held it at 3200 K for 4.5 ps, cooled it to 1400 K in 9 ps and then to 100 K, and relaxed it. r²SCAN at 500 eV (PAW, Γ point, dipole correction) then relaxed it for up to 12 steps, towards 0.12 eV/Å. Atoms tagged 0 stayed where the potentials put them, and those tagged 2 moved as one body. The undoped stacks' and crystalline oxides' values were calculated beforehand in the DFT code, with the same PAW files. A threshold shift is the vacuum step of a blank, which is the same stack with a layer of HfO₂, less this stack's. The blank's layer has as many cations as this one. What HSE06 adds to the blank is taken from a blank with eight. No cell was tested for whether bonds still join the silica to the hafnia.", "check_against_measurements": "At this dose the method failed its check. With La, Al and Y, mean shifts from the blank were 0.165 V off, where predicting no shift gives 0.166, though the three came out in the measured order. From the stack with no layer, which wasn't the check's zero, they were 0.05 V off. The measured values were interpolated or scaled from other doses, and the other elements and quantities are unchecked at this one. No measured shift was compared for Li.", "limits": "There is no silicon channel, gate metal or fixed charge, and the layer was put at the interface by hand. The potentials have no explicit long-range electrostatics. PET-MAD's energies favour large dipoles more than r²SCAN's do, so it probably exaggerates differences between layers. The slab's free faces can set its gap. The melt's height is fixed by an assumed volume for each oxide, which the added thickness mostly repeats.", "note": "This is one small glass. Its step scatters from glass to glass by 0.6 to 1.2 V, depending on the layer, so only the mean of many is a prediction. A state's shares are as the DFT code divides it among the atoms, and another division would give other shares.", "zero_of_the_shifts": "The blank only adds HfO₂ to HfO₂, which should shift nothing, yet its vacuum step lies 0.21 ± 0.05 V from that of the stack with no layer, for an unknown cause. So the zero of these shifts is unsure by about that much, and those from the blank were mostly more negative than the measured ones.", "threshold_shift_of_all_cells_V": {"mean": -0.721, "standard_error": 0.085, "cells": 127, "mean_from_the_stack_with_no_layer": -0.509}, "r2SCAN": {"vacuum_step_hafnia_less_silica_eV": 0.667, "slab_gap_eV": 3.319, "highest_filled_state_shares": {"O": 0.96, "Si": 0.0, "Hf": 0.04, "Li": 0.0}, "lowest_empty_state_shares": {"O": 0.65, "Si": 0.24, "Hf": 0.07, "Li": 0.03}, "threshold_shift_V": -2.238, "largest_force_left_eV_per_angstrom": 0.084, "dopants": {"Li": {"effective_coordination_number": 3.1, "oxygen_bond_angstrom": 2.017, "share_of_its_oxygens_on_Si": 0.77, "share_of_its_oxygens_on_Hf": 0.54}}, "Si_O_Si_bridges": 42, "oxygens_on_one_Si": 13, "O_O_bonds": 0}, "structure_from_the_learned_potentials": {"cell_angstrom": [10.5, 10.5, 27.0], "elements": "O O O O O Si Si O O O O O O O Si O O Si O O O Si Si Si Si O O Si O O O Si O Si O O O O O O O Si O O O Si O Si O O Si Si O O Si O Si O O Si Si O O O Si O Si O O Si O Si Hf Hf Hf Hf Hf O O O O Hf O O Hf O Hf Hf Hf O O O O Hf O Hf O O O O O O O O O O O O O O O Hf Hf O Hf O Hf O O O Hf O Hf O O O O Hf O Hf O Hf Hf Hf O O O O O O O O O Hf Li Li Li O Li O", "tags": "111011110011111000011110100010110000011011011000010000010010110001100001212121212122212122111222111222212211211212212212111122111111212212212211111111", "positions_angstrom": [[3.322, 8.347, 12.959], [2.191, 7.584, 10.48], [2.111, 4.601, 10.116], [6.349, 4.383, 5.766], [7.05, 9.013, 9.257], [4.695, 7.444, 13.058], [1.555, 3.801, 11.51], [5.11, 7.019, 11.537], [3.03, 7.819, 6.119], [0.044, 4.913, 8.497], [0.333, 0.542, 9.629], [10.434, 4.089, 11.748], [8.261, 10.269, 11.411], [8.248, 4.625, 16.109], [1.919, 1.04, 10.03], [4.617, 9.996, 6.287], [5.6, 1.878, 5.773], [1.66, 4.864, 8.553], [2.139, 3.711, 7.521], [0.89, 6.544, 13.035], [7.71, 3.096, 11.939], [6.665, 4.356, 16.199], [2.454, 8.788, 9.434], [7.954, 4.515, 6.031], [6.627, 6.287, 10.952], [3.749, 8.804, 8.468], [10.024, 2.492, 7.452], [2.183, 3.877, 5.9], [5.574, 2.457, 10.22], [4.959, 3.397, 7.846], [1.633, 2.19, 11.138], [8.881, 4.057, 11.209], [3.728, 3.622, 5.47], [8.817, 10.15, 6.167], [9.662, 0.844, 5.435], [1.021, 2.878, 5.305], [1.15, 9.013, 8.465], [5.224, 2.667, 12.724], [6.381, 6.494, 9.326], [2.187, 6.271, 7.958], [8.048, 8.328, 16.127], [6.074, 3.264, 11.512], [5.723, 0.973, 8.245], [9.511, 8.583, 10.012], [2.491, 10.074, 10.502], [6.803, 7.678, 8.318], [1.872, 5.429, 5.491], [10.202, 9.527, 8.949], [5.679, 7.827, 7.148], [3.188, 1.642, 9.123], [5.149, 3.364, 6.218], [10.038, 2.383, 5.824], [9.385, 9.998, 7.668], [8.171, 4.303, 7.646], [5.798, 0.552, 6.663], [5.824, 4.825, 11.273], [9.48, 3.697, 8.394], [8.848, 3.365, 5.284], [9.759, 1.27, 12.972], [4.233, 8.568, 6.953], [7.977, 8.874, 10.597], [9.097, 3.114, 9.848], [7.244, 10.468, 6.283], [8.555, 5.945, 5.514], [9.135, 7.288, 6.233], [2.542, 4.186, 12.732], [4.773, 2.125, 8.878], [8.223, 7.359, 7.592], [0.26, 7.228, 6.411], [1.817, 6.752, 6.446], [8.934, 8.699, 5.432], [9.053, 10.278, 12.908], [0.862, 1.376, 21.279], [2.324, 4.647, 17.603], [3.456, 3.126, 20.195], [9.47, 8.444, 17.509], [8.704, 6.626, 20.171], [3.512, 3.112, 18.052], [2.34, 4.875, 19.899], [6.344, 2.956, 17.069], [7.585, 4.877, 19.887], [4.29, 3.8, 14.121], [4.827, 3.13, 21.668], [7.269, 10.12, 21.705], [6.121, 1.375, 21.291], [8.67, 10.214, 18.065], [3.457, 6.628, 20.192], [6.598, 9.264, 15.303], [8.702, 10.126, 20.17], [2.013, 3.124, 21.716], [0.737, 9.032, 16.982], [4.627, 8.681, 16.072], [7.909, 10.188, 14.017], [6.122, 4.876, 21.288], [10.071, 3.126, 21.646], [0.866, 4.874, 21.281], [6.272, 0.46, 16.502], [7.476, 7.665, 11.484], [0.785, 3.427, 17.655], [4.866, 1.382, 19.709], [4.867, 8.376, 19.708], [7.27, 6.626, 21.702], [2.012, 6.626, 21.708], [3.298, 0.121, 17.527], [7.586, 8.376, 19.884], [10.113, 1.38, 19.69], [9.174, 1.586, 15.834], [8.728, 3.056, 18.154], [10.114, 8.38, 19.691], [8.197, 5.457, 10.955], [5.885, 8.244, 13.76], [6.123, 8.374, 21.286], [9.661, 4.74, 17.492], [7.27, 3.127, 21.704], [0.865, 8.377, 21.279], [3.256, 6.452, 17.928], [3.455, 10.129, 20.191], [4.826, 10.129, 21.663], [4.024, 2.279, 15.348], [2.011, 10.127, 21.712], [4.574, 1.645, 17.116], [10.325, 9.262, 12.795], [7.923, 1.453, 17.321], [5.778, 5.627, 16.617], [10.072, 6.627, 21.646], [4.826, 6.628, 21.668], [0.643, 3.67, 14.593], [4.196, 6.752, 16.148], [6.213, 3.948, 14.676], [1.476, 8.195, 12.327], [3.09, 4.793, 15.687], [2.421, 9.432, 16.109], [8.703, 3.127, 20.171], [0.232, 1.775, 14.674], [2.338, 1.378, 19.896], [10.114, 4.874, 19.694], [4.381, 6.093, 13.979], [2.341, 8.38, 19.898], [4.864, 4.881, 19.708], [1.614, 0.378, 14.997], [10.07, 10.132, 21.645], [7.585, 1.376, 19.893], [9.016, 6.579, 18.088], [1.44, 5.553, 14.667], [3.633, 6.144, 10.663], [9.487, 1.375, 10.831], [0.987, 1.702, 18.382], [0.674, 5.71, 16.5], [7.176, 2.516, 13.834], [2.356, 7.453, 15.36]]}, "structure_after_r2SCAN": {"cell_angstrom": [10.5, 10.5, 27.0], "elements": "O O O O O Si Si O O O O O O O Si O O Si O O O Si Si Si Si O O Si O O O Si O Si O O O O O O O Si O O O Si O Si O O Si Si O O Si O Si O O Si Si O O O Si O Si O O Si O Si Hf Hf Hf Hf Hf O O O O Hf O O Hf O Hf Hf Hf O O O O Hf O Hf O O O O O O O O O O O O O O O Hf Hf O Hf O Hf O O O Hf O Hf O O O O Hf O Hf O Hf Hf Hf O O O O O O O O O Hf Li Li Li O Li O", "tags": "111011110011111000011110100010110000011011011000010000010010110001100001212121212122212122111222111222212211211212212212111122111111212212212211111111", "positions_angstrom": [[3.313, 8.364, 12.907], [2.17, 7.592, 10.489], [2.099, 4.599, 10.108], [6.349, 4.383, 5.766], [7.043, 9.012, 9.248], [4.683, 7.463, 13.044], [1.532, 3.8, 11.499], [5.101, 7.021, 11.522], [3.03, 7.819, 6.119], [0.044, 4.913, 8.497], [0.326, 0.54, 9.617], [10.415, 4.087, 11.727], [8.239, 10.27, 11.394], [8.188, 4.674, 16.094], [1.913, 1.044, 10.011], [4.617, 9.996, 6.287], [5.6, 1.878, 5.773], [1.66, 4.864, 8.553], [2.139, 3.711, 7.521], [0.895, 6.52, 12.959], [7.69, 3.089, 11.927], [6.61, 4.384, 16.181], [2.452, 8.788, 9.445], [7.954, 4.515, 6.031], [6.606, 6.282, 10.941], [3.749, 8.804, 8.468], [10.024, 2.492, 7.452], [2.183, 3.877, 5.9], [5.545, 2.464, 10.223], [4.959, 3.397, 7.846], [1.613, 2.195, 11.107], [8.856, 4.05, 11.203], [3.728, 3.622, 5.47], [8.817, 10.15, 6.167], [9.662, 0.844, 5.435], [1.021, 2.878, 5.305], [1.15, 9.013, 8.465], [5.211, 2.658, 12.73], [6.373, 6.486, 9.309], [2.187, 6.271, 7.958], [7.983, 8.389, 16.108], [6.054, 3.262, 11.522], [5.723, 0.973, 8.245], [9.499, 8.578, 9.998], [2.497, 10.091, 10.484], [6.803, 7.678, 8.318], [1.872, 5.429, 5.491], [10.202, 9.527, 8.949], [5.679, 7.827, 7.148], [3.179, 1.644, 9.094], [5.149, 3.364, 6.218], [10.038, 2.383, 5.824], [9.385, 9.998, 7.668], [8.171, 4.303, 7.646], [5.798, 0.552, 6.663], [5.804, 4.822, 11.278], [9.48, 3.697, 8.394], [8.848, 3.365, 5.284], [9.738, 1.269, 12.939], [4.233, 8.568, 6.953], [7.97, 8.87, 10.593], [9.093, 3.106, 9.839], [7.244, 10.468, 6.283], [8.555, 5.945, 5.514], [9.135, 7.288, 6.233], [2.547, 4.183, 12.685], [4.765, 2.123, 8.88], [8.223, 7.359, 7.592], [0.26, 7.228, 6.411], [1.817, 6.752, 6.446], [8.934, 8.699, 5.432], [9.004, 10.289, 12.909], [0.775, 1.418, 21.262], [2.261, 4.678, 17.602], [3.37, 3.168, 20.177], [9.398, 8.482, 17.511], [8.618, 6.668, 20.153], [3.448, 3.154, 18.022], [2.253, 4.917, 19.881], [6.28, 2.994, 17.05], [7.498, 4.919, 19.869], [4.25, 3.825, 14.114], [4.741, 3.172, 21.65], [7.183, 10.162, 21.687], [6.035, 1.417, 21.273], [8.609, 10.256, 18.049], [3.371, 6.67, 20.174], [6.532, 9.313, 15.297], [8.616, 10.168, 20.152], [1.927, 3.166, 21.698], [0.668, 9.04, 16.952], [4.567, 8.71, 16.041], [7.826, 10.265, 13.989], [6.035, 4.918, 21.27], [9.985, 3.168, 21.628], [0.779, 4.916, 21.263], [6.209, 0.5, 16.49], [7.467, 7.655, 11.466], [0.721, 3.467, 17.66], [4.78, 1.424, 19.691], [4.78, 8.418, 19.69], [7.184, 6.668, 21.684], [1.926, 6.668, 21.69], [3.219, 0.165, 17.486], [7.499, 8.418, 19.866], [10.027, 1.422, 19.672], [9.123, 1.607, 15.819], [8.649, 3.098, 18.131], [10.028, 8.422, 19.674], [8.174, 5.445, 10.925], [5.867, 8.27, 13.741], [6.037, 8.416, 21.268], [9.586, 4.781, 17.495], [7.183, 3.169, 21.686], [0.779, 8.419, 21.261], [3.174, 6.504, 17.887], [3.368, 10.171, 20.173], [4.739, 10.171, 21.645], [3.979, 2.314, 15.34], [1.924, 10.169, 21.694], [4.513, 1.679, 17.119], [10.245, 9.237, 12.816], [7.867, 1.488, 17.314], [5.715, 5.661, 16.576], [9.986, 6.669, 21.628], [4.739, 6.67, 21.65], [0.635, 3.668, 14.547], [4.135, 6.781, 16.132], [6.166, 3.966, 14.658], [1.444, 8.204, 12.354], [3.025, 4.827, 15.658], [2.351, 9.455, 16.092], [8.616, 3.169, 20.154], [0.176, 1.792, 14.658], [2.252, 1.42, 19.878], [10.028, 4.916, 19.676], [4.351, 6.114, 13.953], [2.254, 8.422, 19.88], [4.778, 4.923, 19.69], [1.549, 0.383, 14.956], [9.983, 10.174, 21.627], [7.499, 1.418, 19.875], [8.936, 6.619, 18.067], [1.378, 5.578, 14.671], [3.564, 6.112, 10.782], [9.5, 1.375, 10.861], [0.904, 1.743, 18.382], [0.599, 5.735, 16.475], [7.034, 2.436, 13.862], [2.291, 7.485, 15.286]]}, "run_times": ["melt and quench of 2 cells with the learned potential PET-MAD, 64 runs (150 atoms): 2,123 to 4,184 s each on 4 vCPUs (AMD EPYC, Intel Xeon).", "r²SCAN relaxation, 127 runs (150 atoms): 63 to 584 s each on 16 vCPUs (AMD EPYC, Intel Xeon).", "HSE06 single point, 4 runs (150 atoms): 293 to 664 s each on 16 vCPUs (AMD EPYC)."]}